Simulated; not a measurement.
{"formula": "K2UO2S2", "space_group": "C2/m", "property": "band gap", "method": {"name": "HSE06, without phonons or spin–orbit coupling, but for the values that name the coupling", "program": "dft", "known_error": "In our three tests on gaps that end in an empty f level, HSE06 without spin–orbit coupling lay 0 to 1.1 eV above the measured optical gap."}, "notes": ["The change that spin–orbit coupling makes to the gap is from HSE06 made self-consistent with it.", "Coordinates of k are in the reciprocal axes of the conventional cell."], "structure": {"cell": {"a": 12.578, "b": 4.069, "c": 7.336, "beta": 120.65}, "sites": [["K", "4i", 0.1798, 0, 0.7006], ["U", "2a", 0, 0, 0], ["O", "4i", 0.1618, 0, 0.0686], ["S", "4i", 0.4525, 0, 0.7225]], "relaxed_in": "r²SCAN", "starting_structure": "a guess, made by putting other elements into another crystal's structure, and relaxing or resizing it with learned potentials"}, "values": {"band_gap_eV": 2.65, "gap_type": "indirect", "valence_top_at": "zone-boundary point k = (0, 0, 0.5)", "conduction_bottom_at": "zone-boundary point k = (0.5, 0.5, −0.5)", "least_direct_gap_eV": 2.71, "least_direct_gap_at": "zone-boundary point k = (0.5, 0.5, 0)", "band_gap_with_spin_orbit_eV": 2.33, "least_direct_gap_with_spin_orbit_eV": 2.37}, "ground_state": {"method": "r²SCAN", "program": "dft", "energy_above_hull_meV_per_atom": 0, "band_gap_eV": 1.65, "band_gap_with_spin_orbit_eV": 1.31, "magnetic_order": "none"}, "run_times": {"this_property": ["HSE06 single point with band energies, 2 runs (7 atoms): 26 s (30 k-points, bands at 3 k-points) and 56 s (72 k-points, bands at 6 k-points) on 16 vCPUs (AMD EPYC).", "HSE06+SOC single point with band energies (7 atoms, 30 k-points, bands at 3 k-points): 90 s on 16 vCPUs (AMD EPYC).", "Together these used 46 vCPU-minutes."]}}